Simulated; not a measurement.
{"formula": "SrPd6As4", "space_group": "P-6m2", "property": "electric field gradients and quadrupole couplings", "method": {"name": "r²SCAN", "program": "dft", "known_error": "In our tests on 74 crystals, 83 quadrupole couplings of various elements lay typically 10% from the measured ones, and within 25% four times in five, though small ones can be far off."}, "caution": "Some of these results are doubtful; see the notes after them.", "structure": {"cell": {"a": 7.365, "c": 4.047}, "sites": [["Sr", "1a", 0, 0, 0], ["Pd", "3j", 0.5373, 0.4627, 0], ["Pd", "3k", 0.2012, 0.7988, 0.5], ["As", "1c", "1/3", "2/3", 0], ["As", "3k", 0.8113, 0.1887, 0.5]], "relaxed_in": "r²SCAN", "starting_structure": "a calculated one from the Alexandria database"}, "values": {"sites": null}, "ground_state": {"method": "r²SCAN", "program": "dft", "energy_above_hull_meV_per_atom": 50, "magnetic_order": "none"}, "notes_on_the_results": {"notes": ["The gradients are for atoms at rest. Vzz is the tensor's principal value of largest size, in 10²¹ V/m², and η its asymmetry. C_Q is the size of eQVzz/h, for ⁷⁵As, which has spin 3/2 and Q = +311 mb (Stone, IAEA, INDC(NDS)-0833, 2021). A site's number counts its element's sites in the structure's order. None is given as a value, since a gradient at As didn't settle.", "At As1, Vzz = −1.72 along c and η = 0, so ⁷⁵As has C_Q = 12.9 MHz and its NQR line at 6.46 MHz. A coarser mesh of k-points changes it by 9%.", "The gradient at As2 didn't settle, since its Vzz of about +0.97 changes by 0.26 on a coarser mesh of k-points.", "By Löwdin's projections, As1's p orbital along the axis of Vzz holds 1.24 electrons, and the two across it 1.19 each on average. These counts move charge from anions to cations, so they compare only between sites with like neighbours, and to about 0.03 electron. In our tests an imbalance of under 0.2 electron followed the gradient poorly.", "Vzz at other sites: Sr −3.02, Pd1 +3.45, Pd2 +1.46 (with η = 0.98, so of unsure sign). Vzz at Pd is unsure, since it's what is left of large parts that cancel, on which our codes have disagreed.", "At another element's site that isn't called unsure, a coarser mesh of k-points may change the gradient by up to a quarter, or by 0.04 × 10²¹ V/m² where it is small."]}, "run_times": {"this_property": ["r²SCAN single point with electric field gradients (11 atoms, 1,296 k-points): 18 s on 16 vCPUs (AMD EPYC).", "r²SCAN single point with electric field gradients (11 atoms, 588 k-points): 32 s on 4 vCPUs (AMD EPYC).", "r²SCAN single point (11 atoms, 588 k-points): 47 s on 4 vCPUs (AMD EPYC).", "Together these used 10 vCPU-minutes."]}}